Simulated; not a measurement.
{"formula": "NiVO(PO4)2", "space_group": "Pnma", "property": "magnetic ground state among collinear orders", "method": {"name": "r²SCAN+U (U = 2.4 eV on Ni and 1 eV on V)", "program": "dft", "known_error": "On oxides and halides with a U in our tests, it told rightly whether a magnet has a net moment or is an antiferromagnet in 158 of 184, missed measured ordered moments by 0.3 μB on average, and gave an order to 10 of 11 that really have none. Its competing phases and elements may have used any of our builds. Put on one zero, their energies agreed within 0.13 meV per atom in nine of ten, but about one magnetic run in fifty ended in another state."}, "notes": ["The moments are spins alone, and a site's is that within a sphere whose radius is about 0.4 of its atom's shortest bond.", "A label such as O3 counts that element's sites, in the structure's order.", "In our tests on oxides, the gap in r²SCAN with a U missed measured ones by 0.5 eV on average, and was about as often too wide as too narrow."], "caution": "Some of these results are doubtful; see the notes after them.", "structure": {"cell": {"a": 13.821, "b": 6.193, "c": 7.717}, "sites": [["Ni", "4a", 0, 0, 0], ["V", "4c", 0.1163, 0.25, 0.3419], ["P", "4c", 0.3104, 0.25, 0.4019], ["P", "4c", 0.4397, 0.25, 0.851], ["O", "4c", 0.0196, 0.25, 0.5129], ["O", "4c", 0.0519, 0.25, 0.1628], ["O", "4c", 0.2387, 0.25, 0.5563], ["O", "4c", 0.2381, 0.25, 0.2442], ["O", "4c", 0.4805, 0.25, 0.667], ["O", "8d", 0.1243, 0.5493, 0.375], ["O", "8d", 0.1301, 0.5451, 0.9001]], "relaxed_in": "r²SCAN+U (U = 2.4 eV on Ni and 1 eV on V)", "starting_structure": "a calculated one from the Materials Project"}, "values": {"magnetic_order": "antiferromagnetic", "kind_of_order_is_decided_in_this_method": false, "net_moment_μB_per_formula_unit": 0.0, "site_moments_μB": {"Ni": [1.74, -1.74], "V": [0.06, -0.06], "O3": [0.37, -0.37], "O5": [0.05, -0.05], "O7": [0.19, -0.19]}, "list_of_orders": [{"order": "the ground state's order (spins opposed in none of the Ni–Ni pairs at 3.10 Å, none at 7.72 Å and all at 7.91 Å)", "energy_meV_per_magnetic_atom": -0.8}, {"order": "spins opposed in none of the Ni–Ni pairs at 3.10 Å, none at 7.72 Å and half at 7.91 Å", "energy_meV_per_magnetic_atom": -0.4}, {"order": "spins opposed in none of the Ni–Ni pairs at 3.10 Å, all at 7.72 Å and half at 7.91 Å", "energy_meV_per_magnetic_atom": -0.4}, {"order": "parallel spins", "energy_meV_per_magnetic_atom": 0}, {"order": "spins opposed in all of the Ni–Ni pairs at 3.10 Å, none at 7.72 Å and none at 7.91 Å", "energy_meV_per_magnetic_atom": 20}]}, "ground_state": {"method": "r²SCAN+U", "program": "dft", "energy_above_hull_meV_per_atom": 120}, "notes_on_the_results": {"notes": ["By their coarse meshes of k-points, the list's energies can be several meV off.", "The magnetic order is undecided, since the lowest states are too close to rank with confidence. One of them has a net moment of 3.0 μB per formula unit, and the values are for another. Spins are parallel out to 7.72 Å, and opposed in all of the Ni–Ni pairs at 7.91 Å and in none at 8.31 Å. The spins form alternating (100) layers, 6.9 Å apart.", "This is the lowest state found from 14 collinear starts. The list's distances and energies, per Ni, are from rougher runs with fewer k-points, on the structure relaxed from parallel spins. With the full k-points, and relaxed only where that promised a gain, this state lies 0.8 meV per Ni below parallel spins. Relaxing this order promised next to no gain, so its structure is the one to which the parallel start relaxed. The list leaves out further states, from +8.4 up.", "The electrons with a U may settle in several states, and this is the lowest that a search found in this cell."]}}